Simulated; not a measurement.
{"formula": "BaCuTeF", "space_group": "P4/nmm", "property": "the gap in a hybrid whose share of exact exchange follows the crystal's screening", "method": {"name": "a dielectric-dependent hybrid, starting from the crystal as relaxed in r²SCAN", "program": "dft", "run_in": "DD-r²SCANH with spin–orbit coupling", "in_general": "DD-r²SCANH is r²SCAN with a share 1/ε∞ of exact exchange at every range. Elements beyond Ni bring spin–orbit coupling, except beside some lanthanides. Zero-point motion, narrowing wide gaps by up to 1 eV, is omitted. Allowing for both, over 39 solids (Riemelmoser et al., 2026, Nat. Commun. 17, 8323) its mean error was 0.1 eV for gaps under 4.5 eV and 0.4 above. HSE06 rivals it only below 2 eV. The DFT code gives the permittivity and the levels, and our own scripts find the band edges among them.", "caveats": ["This hybrid has no fitted number, but its authors chose r²SCAN as its base by agreement with measured band gaps, and this crystal may have been among those compared."]}, "notes": ["The DFT code calculated the crystal as relaxed in r²SCAN, with no atom moved, in the dielectric-dependent hybrid DD-r²SCANH, which here is r²SCAN with 16.3% exact exchange at every range."], "values": {"band_gap_by_DD-r²SCANH_in_eV": 2.07, "excess_of_the_least_direct_gap_over_the_band_gap_by_DD-r²SCANH_in_eV": 0, "electronic_permittivity_by_r²SCAN": 6.14}, "structure": {"origin_choice": 2, "cell": {"a": 4.422, "c": 9.415}, "sites": [["Ba", "2c", 0.25, 0.25, 0.3433], ["Cu", "2a", 0.75, 0.25, 0], ["Te", "2c", 0.25, 0.25, 0.8401], ["F", "2b", 0.75, 0.25, 0.5]], "relaxed_in": "r²SCAN", "starting_structure": "a calculated one from the Materials Project"}, "notes_on_the_results": {"notes": ["That share is the inverse of the electronic permittivity, which by perturbation theory in r²SCAN is 6.14, the mean of the principal values 4.63, 6.90 and 6.90.", "Band gap in DD-r²SCANH, with spin–orbit coupling: 2.07 eV, direct, at Γ. Without the coupling the band gap is 2.27 eV."]}, "run_times": {"this_calculation": ["r²SCAN DFPT permittivity and Born charges with their ground state (8 atoms, 128 k-points, further k-points of its own for the field's response): 32 s on 16 vCPUs (AMD EPYC).", "r²SCAN-based global hybrid single point (8 atoms, 72 k-points): 27 s on 16 vCPUs (AMD EPYC).", "r²SCAN-based global hybrid+SOC single point (8 atoms, 72 k-points): 3.2 min on 16 vCPUs (AMD EPYC).", "Together these used 66 vCPU-minutes."]}}